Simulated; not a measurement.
{"formula": "Ge", "space_group": "P6_3/mmc", "property": "point defect", "of": {"defect": "C on Ge's site", "site": ["Ge", "4e", 0, 0, 0.0932]}, "method": {"name": "HSE06 supercell at one k-point, with the atoms held where r²SCAN left them after a search in PBEsol, and corrected for its size", "program": "VASP 6.6.1, with our DFT code for the band gap and the permittivities, and pydefect 0.10.1 for the correction", "known_error": "This sort of defect wasn't checked systematically, but donors' levels deeper than 0.1 eV were 0.3 eV from measured ones on average, and anion vacancies' 0.5 eV."}, "notes": ["VASP then ran HSE06 on one of the defect's structures and on the perfect cell, with the atoms held. Those are the states that were stable in r²SCAN or might become so, and the hybrid hasn't tested any other charge. The valence-band top is the perfect cell's highest level, moved by r²SCAN's step from its k-point to the true top, and the gap of 0.6 eV is HSE06's by our DFT code.", "Only the nearest neighbours are listed, so longer bonds may be left out."], "caution": "Some of these results are doubtful; see the notes after them.", "structure": {"cell": {"a": 4.004, "c": 13.144}, "sites": [["Ge", "4e", 0, 0, 0.0932], ["Ge", "4f", "1/3", "2/3", 0.1559]], "relaxed_in": "r²SCAN", "starting_structure": "a calculated one from the Materials Project"}, "values": {"host_band_gap_eV": 0.57, "stable_charges": [0], "transition_levels": []}, "ground_state": {"method": "r²SCAN", "program": "our DFT code", "energy_above_hull_meV_per_atom": 8, "magnetic_order": "none"}, "notes_on_the_results": {"notes": ["Charges from +2 to −2 were calculated, in a supercell of 56 atoms whose images lie 10.6 Å apart. There, at one mean-value k-point, away from Γ, VASP relaxed 14 defect structures with PBEsol, and then, with r²SCAN, the best at each charge that the defect held. A relaxation stops, often at its first step in the second functional, once it is predicted to gain under 4 meV more in the first or 8 meV in the second, and that gain is counted. One that runs out of steps may have up to 50 meV left. The size correction (after Kumagai and Oba) uses a static permittivity of 14.6 to 15.7 by axis, from our DFT code's perturbation theory with r²SCAN. That functional gives this crystal a direct gap of only 0.27 eV, so the permittivity is a rough one, from a coarse k-mesh that avoids the points of high symmetry. Of two sites it is on the one that is lowest at a charge of 0, by 0.03 eV in PBEsol. Its other charges were started only there, and on another site its levels may differ.", "The defect is neutral at every Fermi level, with no level found in the gap. No positive state was found to be stable in the gap. No negative state was found to be stable in the gap.", "Counting from the valence-band top, the study from r²SCAN's energies, in the same gap, has no level in the gap.", "At a charge of 0, it has 4 Ge at 2.07 to 2.12 Å, where Ge had 4 Ge at 2.45 Å.", "The remaining notes are on the crystal's structure and ground state.", "Another structure of this formula, a measured one (COD 9011999) in space group Fd-3m, lies 7 meV per atom below the crystal.", "In r²SCAN, a gap as narrow as this crystal's is often half the real one, or less."]}, "run_times": {"this_property": ["Our DFT code, r²SCAN single point (8 atoms, 72 k-points): 5 s on 4 vCPUs (AMD EPYC).", "Our DFT code, HSE06 single point with band energies, 2 runs (8 atoms, 98 k-points): 35 s (bands at 1 k-point) and 49 s (bands at 3 k-points) on 16 vCPUs (AMD EPYC).", "Our DFT code, r²SCAN single point with band energies (8 atoms, 147 k-points, bands at 4 k-points): 6 s on 4 vCPUs (AMD EPYC).", "Our DFT code, r²SCAN DFPT permittivity and Born charges with their ground state (8 atoms, 72 k-points): 4.7 min on 4 vCPUs (AMD EPYC).", "Our DFT code, r²SCAN DFPT Γ-point phonons with their ground state (8 atoms, 72 k-points): 3.4 min on 16 vCPUs (AMD EPYC).", "pydefect, finite-size charge corrections, 11 runs: 2 to 3 s each on 4 vCPUs, summing to 31 s.", "Its runs, timed or not, include those on the perfect crystal, and the semilocal search for the defect's structures."]}}